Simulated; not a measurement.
{"formula": "HfCoP", "space_group": "P2_1/m", "property": "electric field gradients and quadrupole couplings", "method": {"name": "r²SCAN", "program": "dft", "known_error": "In our tests on 74 crystals, 83 quadrupole couplings of various elements lay typically 10% from the measured ones, and within 25% four times in five, though small ones can be far off."}, "notes": ["The gradients are for atoms at rest. Vzz is the tensor's principal value of largest size. A coupling is the size of eQVzz/h, for the isotope's tabulated quadrupole moment Q (Stone, IAEA, INDC(NDS)-0833, 2021). A site's number counts its element's sites in the structure's order.", "Spin–orbit coupling is left out, which can move the gradients at and beside Hf. In our tests it moved some heavy elements' by next to nothing, and Bi's in Bi₂Se₃ by over half.", "The remaining notes are on the crystal's structure and ground state.", "r²SCAN puts the magnetic metals Cr, Fe and Co too low in energy beside many of their compounds, so one that has been made can seem unstable, most of all where that element is among its competing phases."], "caution": "Some of these results are doubtful; see the notes after them.", "structure": {"cell": {"a": 6.179, "b": 3.67, "c": 10.657, "beta": 90.16}, "sites": [["Hf", "2e", 0.0211, 0.25, 0.1221], ["Hf", "2e", 0.1555, 0.25, 0.4226], ["Hf", "2e", 0.5227, 0.25, 0.2066], ["Co", "2e", 0.1403, 0.25, 0.7054], ["Co", "2e", 0.5065, 0.25, 0.5901], ["Co", "2e", 0.641, 0.25, 0.9587], ["P", "2e", 0.2717, 0.25, 0.9241], ["P", "2e", 0.7259, 0.25, 0.4147], ["P", "2e", 0.771, 0.25, 0.7486]], "relaxed_in": "r²SCAN", "starting_structure": "a calculated one from the Alexandria database"}, "values": {"sites": {"Hf1": {"Vzz_1e21_V_per_m2": -4.6, "asymmetry": 0.77, "isotope": "177Hf", "quadrupole_coupling_size_MHz": 375, "highest_NQR_line_MHz": 75.2}, "Hf2": {"Vzz_1e21_V_per_m2": -6.85, "asymmetry": 0.12, "isotope": "177Hf", "quadrupole_coupling_size_MHz": 558, "highest_NQR_line_MHz": 119}, "Hf3": {"Vzz_1e21_V_per_m2": -8.83, "asymmetry": 0.27, "isotope": "177Hf", "quadrupole_coupling_size_MHz": 720, "highest_NQR_line_MHz": 153}, "Co1": {"Vzz_1e21_V_per_m2": -2.8, "asymmetry": 0.66, "Vzz_axis": "along b", "isotope": "59Co", "quadrupole_coupling_size_MHz": 28.5, "highest_NQR_line_MHz": 5.82}, "Co2": {"Vzz_1e21_V_per_m2": -1.67, "asymmetry": 0.98, "isotope": "59Co", "quadrupole_coupling_size_MHz": 17.0, "highest_NQR_line_MHz": 3.27}, "Co3": {"Vzz_1e21_V_per_m2": 2.47, "asymmetry": 0.76, "Vzz_axis": "towards a neighbouring P", "isotope": "59Co", "quadrupole_coupling_size_MHz": 25.1, "highest_NQR_line_MHz": 5.05}, "P1": {"Vzz_1e21_V_per_m2": 3.03, "asymmetry": 0.02}, "P2": {"Vzz_1e21_V_per_m2": 2.7, "asymmetry": 0.89}, "P3": {"Vzz_1e21_V_per_m2": -2.22, "asymmetry": 0.24}}}, "ground_state": {"method": "r²SCAN", "program": "dft", "energy_above_hull_meV_per_atom": 33, "magnetic_order": "none"}, "notes_on_the_results": {"notes": ["By Löwdin's projections, Co1's d orbitals hold 8.00 electrons, and dxy + dx²−y² − (dxz + dyz)/2 − dz² is −0.10, with z along the axis of Vzz; Co2's d orbitals hold 8.04 electrons, and dxy + dx²−y² − (dxz + dyz)/2 − dz² is −0.07, with z along the axis of Vzz; Co3's d orbitals hold 8.04 electrons, and dxy + dx²−y² − (dxz + dyz)/2 − dz² is +0.06, with z along the axis of Vzz. These counts move charge from anions to cations, so they compare only between sites with like neighbours, and to about 0.03 electron. A positive imbalance makes Vzz more positive, but uneven p orbitals, which aren't counted, often outweigh it.", "At Hf1, Hf2, Hf3, P1, P2 and P3, a coarser mesh of k-points may change the gradient by up to a quarter, or by 0.04 × 10²¹ V/m² where it is small.", "Where the asymmetry is near 1, Vzz's sign and axis say little.", "The remaining notes are on the crystal's structure and ground state.", "The crystal lies 33 meV per atom above another structure of this formula, one from the Materials Project in space group Pnma."]}, "run_times": {"this_property": ["r²SCAN single point with electric field gradients, 2 runs (18 atoms): 40 s (360 k-points) and 2.4 min (756 k-points) on 16 vCPUs (Intel Xeon).", "r²SCAN single point (18 atoms, 360 k-points): 61 s on 16 vCPUs (Intel Xeon).", "Together these used 65 vCPU-minutes."]}}